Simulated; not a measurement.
{"formula": "Li3Tb2SbS6", "space_group": "C2/m", "property": "relaxed structure and formation energy", "method": {"name": "r²SCAN", "program": "our DFT code", "known_error": "On compounds of trivalent lanthanides with 4f in the core in our tests, it missed measured volumes by 1.5% and five formation enthalpies by 0.1 eV per atom on average. Its competing phases and elements may have used any of our builds. Put on one zero, their energies agreed within 0.13 meV per atom in nine of ten, but about one magnetic run in fifty ended in another state."}, "notes": ["A learned potential took the relaxation's first steps, and DFT finished it. No distortion of lower symmetry was looked for, except any that an order of spins or orbitals brings, so the crystal may be unstable against one.", "The values with spin–orbit coupling rest on a further run, with no atom moved. All the others leave it out.", "The hull is built from a list of measured and predicted phases of these elements, in the same method. Most of those were relaxed by a learned potential and then loosely by DFT, which in a few left the potential's cell as it was.", "A label such as Li1 counts that element's sites, in the structure's order.", "The formation energy is relative to bcc Li, hcp Tb (taken without spin, though weak 5d moments would lower that metal by about 20 meV per atom in r²SCAN with 4f frozen), rhombohedral Sb and orthorhombic S₈.", "Our list of phases has no other structure of this formula, so none was compared.", "Tb is calculated as trivalent, with its 4f electrons held in the core, so their moment and levels are left out. Its PAW file is pslibrary's, regenerated with an added f projector that was set by agreement with VASP.", "Holding 4f in the core leaves false steps in formation energy from one lanthanide to the next. The energy above the hull mostly cancels these steps. A frozen 4f shell overstates the lanthanides' contraction. In our r²SCAN tests against measured cells, insulators' volumes were typically 2% too large with Pr or Nd and 1 to 2% too small with Dy to Tm, against 0.5% too large with Y, La or Lu.", "The gap in r²SCAN is usually too narrow, but the 4f levels that are left out, above all Pr's and Tb's, can really lie inside a wide gap, and make the real one narrower still.", "Its values with spin–orbit coupling are our DFT code's without it, plus the changes that VASP finds in r²SCAN, since our DFT code can't add it with our PAW files that hold 4f electrons in the core."], "values": {"formation_energy_eV_per_atom": -1.657, "energy_above_hull_meV_per_atom": 17, "band_gap_eV": 2.17, "gap_is_direct": false, "least_direct_gap_eV": 2.54, "density_g_per_cm3": 4.39, "volume_Å3_per_atom": 20.56, "magnetic_order_without_4f_moments": "none", "formation_energy_with_spin_orbit_eV_per_atom": -1.652, "band_gap_with_spin_orbit_eV": 2.16, "least_direct_gap_with_spin_orbit_eV": 2.53, "dimensions_of_bonding": 3, "is_polar": false, "nearest_neighbours_Å": {"Li–S": 2.66, "Sb–S": 2.74, "Tb–S": 2.74}, "neighbours": {"Li1": "6 S at 2.73 Å [LiS₆ octahedron]", "Li2": "6 S (2 at 2.66, 2 at 2.73 and 2 at 2.82 Å) [LiS₆ octahedron, angles 85 to 93°]", "Tb": "6 S (2 at 2.74 and 4 at 2.75 Å) [TbS₆ octahedron]", "Sb": "6 S at 2.74 Å [SbS₆ octahedron]", "S1": "3 Li (2 at 2.66 and 1 at 2.73 Å), 1 Sb at 2.74 Å and 2 Tb at 2.75 Å", "S2": "3 Li (2 at 2.73 and 1 at 2.82 Å), 1 Sb at 2.74 Å and 2 Tb at 2.74 and 2.75 Å"}, "shortest_distances_of_other_pairs_Å": {"Li–Li": 3.71, "Li–Sb": 3.77, "Li–Tb": 3.83, "Tb–Tb": 3.91, "Tb–Sb": 3.91}, "lowest_mixture_of_other_formulas": [{"formula": "LiTbS2", "space_group": "R-3m", "share_of_atoms": 0.667, "formation_energy_eV_per_atom": -2.118, "structure_is_from": "the Materials Project"}, {"formula": "LiSbS2", "space_group": "Pnma", "share_of_atoms": 0.333, "formation_energy_eV_per_atom": -0.787, "structure_is_from": "our own calculations"}], "energy_above_that_mixture_meV_per_atom": 17}, "structure": {"cell": {"a": 6.789, "b": 11.772, "c": 6.573, "beta": 110.03}, "sites": [["Li", "2a", 0, 0, 0], ["Li", "4g", 0, 0.3424, 0], ["Tb", "4h", 0, 0.1674, 0.5], ["Sb", "2d", 0, 0.5, 0.5], ["S", "4i", 0.2503, 0, 0.7508], ["S", "8j", 0.2504, 0.1661, 0.2486]], "relaxed_in": "r²SCAN", "before_relaxation": {"source": "a calculated one from the Alexandria database", "space_group": "C2/m", "cell": {"a": 6.806, "b": 11.799, "c": 6.582, "beta": 110.06}, "sites": [["Li", "2a", 0, 0, 0], ["Li", "4g", 0, 0.3416, 0], ["Tb", "4h", 0, 0.1674, 0.5], ["Sb", "2d", 0, 0.5, 0.5], ["S", "4i", 0.2503, 0, 0.7515], ["S", "8j", 0.2499, 0.1662, 0.2476]]}}, "notes_on_the_results": {"notes": ["Through its 6 S, each Li shares edges with 6 Li, 4 Tb and 2 Sb, and corners with 4 Tb and 2 Sb. Through its 6 S, Tb shares edges with 6 Li, 3 Tb and 3 Sb, and corners with 6 Li. Through its 6 S, Sb shares edges with 6 Li and 6 Tb, and corners with 6 Li.", "No moments survive from a start with parallel spins.", "The band gap is indirect, from a point near k = (0.23, 0.04, 0.25) to the zone-boundary point k = (0.5, 0.5, −0.5). The least direct gap lies at the zone-boundary point k = (0, 1, 0). Here k is in the reciprocal axes of the conventional cell.", "In VASP's r²SCAN, the gap with spin–orbit coupling is 2.19 eV, against 2.20 eV without it."]}, "run_times": {"relaxation_and_ground_state": ["The learned potential PET-OMat, first guess at the structure, which DFT may not use (12 atoms): 8 s on 4 vCPUs (AMD EPYC).", "Our DFT code, r²SCAN single point, 2 runs (12 atoms): 20 s (180 k-points) and 28 s (36 k-points, spin-polarised) on 4 vCPUs (Intel Xeon).", "Our DFT code, r²SCAN relaxation (12 atoms, 36 k-points, 6 steps): 14 s on 4 vCPUs (Intel Xeon).", "Our DFT code, r²SCAN single point with band energies (12 atoms, 36 k-points, bands at 98 k-points): 7 s on 16 vCPUs (Intel Xeon).", "Our DFT code, r²SCAN single point with band energies, 2 runs (12 atoms, 36 k-points): 14 s (bands at 17 k-points) and 18 s (bands at 47 k-points) on 4 vCPUs (Intel Xeon)."]}}